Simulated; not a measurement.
{"property": "capture of carriers at a defect's level", "host": "monoclinic HfO₂", "formula": "HfO2", "space_group": "P2_1/c", "defect": "Lu on a site of Hf next to Sr on a site of Hf", "symbol": "Lu_Hf–Sr_Hf", "level": "(-2/-3)", "method": "Every value is calculated by DFT, and not measured, in our plane-wave PAW DFT code. Each is under its method's name: the screened hybrid HSE06; DD-r²SCAN, which is r²SCAN with a share of 1/ε∞ = 0.22 of unscreened exact exchange; the middle-range hybrid HISS; or plain r²SCAN, whose gap is too narrow. The cell has 144 sites, on r²SCAN's lattice, with one mean-value k-point and smooth cutoffs centred on 510 eV (HSE06 and HISS) and 540 eV (DD-r²SCAN and r²SCAN). Each charge's start came from a search of many sites, shapes and spins in r²SCAN and HSE06, on an earlier build. HSE06 relaxed those starts. To find two states that a downhill path joins, one charge's structure is then given the other charge and relaxed. Each method relaxed both states at those spins, and followed each along the line through the minima, with closed shells kept unpolarised. Lower electronic states were searched for at both minima's structures, and not at the other points. The points take a looser SCF tolerance than the default, which moved a test's energy by under 0.2 meV. Where the carrier leaves its orbital on the defect, the difference of the two curves is extended as a straight line. Levels have Kumagai and Oba's correction (Phys. Rev. B 89, 195205), and count from that method's own band edges. The ions beyond the cell are added, as a second vibration that a point charge displaces, to the relaxation energies, Huang–Rhys factors, light, barriers and cross-sections. Cross-sections follow Alkauskas, Yan and Van de Walle (Phys. Rev. B 90, 075202), on each method's anharmonic curves. All take HSE06's electron–phonon coupling with the bands within 26 meV of the edge, uncorrected for the cell's charge, and a point charge's Sommerfeld factor at HSE06's harmonic mean mass. That analysis is by our own code. There is no spin–orbit coupling, dispersion term, vibrational entropy or narrowing of the gap by vibrations.", "lab_check": {"result": "This kind missed most of the marks that were set before it was compared with measurements. Only its levels passed. The figures are HSE06's, mostly for Si, Ge and GaN, and no gate oxide or silicon nitride was checked.", "levels": "Passed in HSE06 and DD-r²SCAN, and missed in the other two. 55 of 57 were found, and missed by 0.13 eV on average (10% of the gap), and by up to 0.67. DD-r²SCAN's missed by 0.13, HISS's by 0.18 and r²SCAN's by 0.28. Differences within a host missed by 0.14 eV, which is 90% of their mean size, though those over 0.2 eV had the right sign in 93% of pairs. The only three in oxides (Ga₂O₃ and ZnO) were all about 0.4 eV too shallow (34 to 71% of their depth). HSE06's gaps of GaN and AlN are 8% too narrow, and the other hybrids' 5 to 16% too wide. Oxides' gaps may be further off.", "relaxation_energies": "Missed. 20 were too large by 0.17 eV on average (53% of the measured mean), as an offset and not a factor, and the other hybrids' were larger still. In GaN about 0.07 eV of that comes from how the measured ones are defined. Changes within a host were good to 28%, and those over 0.1 eV had the right sign in 96% of pairs. Ten phonon energies were 37% too low, largely as they leave out the ions beyond the cell.", "light": "Missed. All 16 energies were too low, by 0.45 eV on average (17%; DD-r²SCAN's missed by 12% and HISS's by 11%) and by up to 1.3 in ZnO, though changes over 0.2 eV within a host all had the right sign. Ten widths in GaN were within 11% on average, but their order was unreliable.", "cross_sections": "Missed badly. 30 of 44 got a value. The 16 that release under three times their relaxation energy were off by a median factor of 10, and by up to 10⁵. The other 14 were off by a median factor of about 6,000, and by up to 10¹⁰ or more, nearly all too low, as were all 7 at attractive centres.", "barriers": "Missed. The cross-sections' own had a value for only 11, which missed by 0.02 eV on average, or as much as their size. Of the 16 classical barriers on the curves, 8 were under 0.1 eV, and the rest were 0.12 to 2.3 eV. So a high barrier or a small cross-section here doesn't show that the real capture is slow."}, "known_error": "A random sample, of 69 levels of 25 defects, was repeated in HSE06 in a cell about twice as large, at one k-point. In gaps over 2 eV the levels moved by 0.3% of the gap on average, the relaxation energies by 1.5% of their mean and the barriers by 5% of theirs. In narrower gaps those were 1.3%, 7% and 27%, the last mostly in a few cases. Cross-sections typically moved under twofold, but at worst by over 10⁵ (in Ge). By the later, fuller set of those repeats, about one in nine distances between the minima, and one in seven Huang–Rhys factors, moved by 10% or more. Searching 26 crossings in all coordinates changed their barriers by about 20% of their mean, and lowered 5 by over 0.1 eV. In a small cell, VASP's HSE06 repeated 172 sums of the two relaxation energies to 0.3% of their mean in the wider gaps, and to 0.5% in the narrower. In one more it ended in another electronic state, and was 55% higher. A barrier that rests on an extended curve is rough. Searching 61 defects again, with three times the random moves, found a lower state at 7 of their 183 stable charges (4%).", "definitions": "Q is the mass-weighted distance along the straight line from the higher charge's minimum (x = 0) to the lower's (x = 1). A charge's relaxation energy is its energy at the other's structure above its own minimum. Its phonon energy is from the cell's curvature along Q about that minimum, and its Huang–Rhys factor counts the phonons in its relaxation. A barrier on the curves is the least classical energy at which the two states meet, with the carrier at its band's edge. Tunnelling or a crossing off the line can make a real activation energy far lower, and a repulsive centre's field adds to it. Marcus's is (released − λ)²/4λ, for the mean relaxation energy λ, where the two are within twofold. A capture is inverted if it releases more than the final charge's relaxation energy. Light's energies are vertical ones, between the level and that band's edge. They're given where they lie in the gap and both charges keep the carrier on the defect, and don't show that it glows. A width is at half height, for a Gaussian. It takes one vibration along the line for all those in the cell, and so is narrower than they would give wherever soft and stiff ones both take part. A cross-section is for direct capture by many phonons alone, into one final structure, and is the coefficient over √(3kT/m), with the density-of-states mass. It leaves out capture through excited or hydrogen-like states, other vibrations, Auger capture and light, so a real one can be far larger. The carrier is taken to be in its band, though many oxides trap holes by themselves. A host's atom between the sites, with an empty site beside it, has sometimes just swung aside by about 1 Å, with its bonds whole. A small v is a vacancy.", "notes_with_values_in_HSE06_unless_they_name_another_method": ["In this host HSE06 traps a hole with no defect, about 0.11 eV from its band's edge. So a defect binds one only by as much as its level is deeper than that.", "Some of these results are doubtful; see the notes after them."], "band_gap_eV": {"HSE06": 5.72, "DD-r²SCAN": 6.58, "HISS": 6.58, "r²SCAN": 4.59}, "level_above_valence_band_eV": {"HSE06": 1.13, "DD-r²SCAN": 1.62, "HISS": 1.66, "r²SCAN": 0.51}, "distance_between_the_minima_u½Å": {"HSE06": 3.43, "DD-r²SCAN": 3.53, "HISS": 3.63, "r²SCAN": 2.76}, "longest_move_of_an_atom_Å": {"HSE06": 0.2, "DD-r²SCAN": 0.19, "HISS": 0.18, "r²SCAN": 0.17}, "part_of_each_relaxation_energy_from_ions_beyond_the_cell_eV": 0.28, "states": [{"charge": -2, "net_spin_μB": 1, "structure_in_HSE06": "One Sr lies on a 7-fold site of Hf, with 7 O at 2.27 to 2.45 Å. Those two atoms are 3.41 Å apart.", "relaxation_is_a_rough_one_from_an_extended_curve_in": "HSE06, DD-r²SCAN and r²SCAN", "relaxation_energy_eV": {"HSE06": 1.03, "DD-r²SCAN": 1.22, "HISS": 1.34, "r²SCAN": 0.56}, "phonon_energy_meV": {"HSE06": 25, "DD-r²SCAN": 26, "HISS": 27, "r²SCAN": 20}, "Huang_Rhys_factor": {"HSE06": 33.0, "DD-r²SCAN": 39.0, "HISS": 43.0, "r²SCAN": 17.0}}, {"charge": -3, "net_spin_μB": 0, "structure_in_HSE06": "One Lu lies on a 7-fold site of Hf, with 7 O at 2.13 to 2.33 Å. One Sr lies on a 7-fold site of Hf, with 7 O at 2.28 to 2.46 Å. Those two atoms are 3.40 Å apart.", "relaxation_energy_eV": {"HSE06": 1.4, "DD-r²SCAN": 1.45, "HISS": 1.52, "r²SCAN": 1.05}, "phonon_energy_meV": {"HSE06": 29, "DD-r²SCAN": 29, "HISS": 29, "r²SCAN": 30}, "Huang_Rhys_factor": {"HSE06": 42.0, "DD-r²SCAN": 44.0, "HISS": 46.0, "r²SCAN": 29.0}}], "electron_capture": {"reaction": "Lu_Hf–Sr_Hf(-2) + e⁻ → Lu_Hf–Sr_Hf(-3)", "centre": "repulsive", "energy_released_eV": {"HSE06": 4.59, "DD-r²SCAN": 4.96, "HISS": 4.92, "r²SCAN": 4.07}, "Marcus's_barrier_eV": {"HSE06": 2.34, "DD-r²SCAN": 2.46, "HISS": 2.12, "r²SCAN": "over 2.5"}, "emitted_light_eV": {"HSE06": 3.18, "DD-r²SCAN": 3.51, "HISS": 3.4, "r²SCAN": 3.02}, "its_width_at_0_K_eV": {"HSE06": 0.56, "DD-r²SCAN": 0.56, "HISS": 0.57, "r²SCAN": 0.55}, "absorbed_light_that_frees_the_carrier_eV": {"HISS": 6.26}, "doubts_on_the_cross_section": "In HSE06 the capture releases over three times its relaxation energy, where one vibration gives far too little, and other routes usually take over.", "direct_multiphonon_cross_section_at_300_K_cm²": {"HSE06": "under 1e-24", "DD-r²SCAN": "under 1e-24", "HISS": "under 1e-24", "r²SCAN": "under 1e-24"}, "in_HSE06": {"coupling_eV_per_u½Å": 0.013, "coupling_taken_at": "Lu_Hf–Sr_Hf(-2)", "Sommerfeld_factor_at_300_K": 0.00016}}, "hole_capture": {"reaction": "Lu_Hf–Sr_Hf(-3) + h⁺ → Lu_Hf–Sr_Hf(-2)", "centre": "attractive", "energy_released_eV": {"HSE06": 1.13, "DD-r²SCAN": 1.62, "HISS": 1.66, "r²SCAN": 0.51}, "barrier_rests_on_an_extended_curve_in": "HSE06, DD-r²SCAN, HISS and r²SCAN", "barrier_on_the_curves_eV": {"HSE06": 0.0, "DD-r²SCAN": 0.04, "HISS": 0.03, "r²SCAN": 0.0}, "Marcus's_barrier_eV": {"HSE06": 0.0, "DD-r²SCAN": 0.01, "HISS": 0.01, "r²SCAN": 0.03}, "emitted_light_eV": {"HISS": 0.32}, "absorbed_light_that_frees_the_carrier_eV": {"HSE06": 2.53, "DD-r²SCAN": 3.07, "HISS": 3.18, "r²SCAN": 1.56}, "doubts_on_the_cross_section": "A value over 1.4e-14 cm² passes what s-wave scattering allows at 300 K, so it only shows that the capture is very fast.", "direct_multiphonon_cross_section_at_300_K_cm²": {"HSE06": 4.3e-12, "DD-r²SCAN": 1.6e-12, "HISS": 2.4e-12, "r²SCAN": 3.5e-12}, "its_range_among_the_hybrids_in_decades": 0.4, "in_HSE06": {"coupling_eV_per_u½Å": 0.046, "coupling_taken_at": "Lu_Hf–Sr_Hf(-2)", "Sommerfeld_factor_at_300_K": 45.0, "coefficient_at_300_K_cm³_per_s": 2.9e-05, "cross_section_cm²": {"150 K": 9.1e-12, "450 K": 2.7e-12}, "its_activation_energy_near_300_K_eV": -0.03}}, "agreement_between_methods": {"the_level_lies": {"in the gap's lower half": "HSE06, DD-r²SCAN, HISS and r²SCAN"}, "the_lower_barrier_on_the_curves_is": {"the hole's": "HSE06, DD-r²SCAN, HISS and r²SCAN"}, "the_electron's_capture_is": {"inverted": "HSE06, DD-r²SCAN, HISS and r²SCAN"}, "the_hole's_capture_is": {"inverted": "HSE06, DD-r²SCAN and HISS", "not inverted": "r²SCAN"}, "range_of_λ_among_the_hybrids_as_percent_of_its_mean": 16}, "atoms_in_HSE06": {"orbital_that_takes_the_carrier": "By Löwdin's projections at x = 0.5 and one k-point, which can make like atoms differ, it has 57% on O9 (mostly p) and 17% on O4 (mostly p), and 3% on the half of the atoms that is furthest from the defect.", "bonds_and_near_distances_that_change_most_Å_from_-2_to_-3": ["O4–O9 2.31 → 2.50", "Hf1–O9 2.144 → 1.983", "O9–Lu1 2.425 → 2.280", "O14–Hf2 2.154 → 2.274", "Hf1–O15 2.118 → 2.216", "Hf2–O9 2.119 → 2.038", "Hf1–O17 2.160 → 2.240"], "columns": "atom | place at x = 0, in Å from the defect's middle | move to x = 1, in Å | moments at x = 0 and 1, in μB | Bader charges likewise", "nearest_atoms": ["Lu1 | 1.12 -1.28 0.14 | -0.03 0.05 0.10 | 0.01 0.00 | 2.23 2.23", "Sr1 | -1.12 1.28 -0.14 | -0.01 0.03 -0.04 | 0.01 0.00 | 1.59 1.58", "O1 | 2.91 -2.31 0.57 | 0.00 0.02 -0.04 | 0.01 0.00 | -1.37 -1.37", "O2 | 2.27 0.40 -0.52 | -0.01 0.02 0.01 | 0.00 0.00 | -1.36 -1.36", "O3 | 0.37 -2.80 -1.25 | 0.00 0.01 0.02 | 0.00 0.00 | -1.41 -1.41", "O4 | -0.23 -0.23 1.51 | -0.19 0.04 -0.05 | 0.17 0.00 | -1.31 -1.41", "O5 | 0.05 -0.27 -1.56 | 0.00 0.01 0.01 | 0.00 0.00 | -1.40 -1.40", "O6 | -3.12 0.29 -0.55 | -0.01 0.00 0.00 | 0.00 0.00 | -1.35 -1.35", "O7 | -2.35 3.11 0.56 | 0.00 0.01 0.00 | 0.00 0.00 | -1.34 -1.34", "O8 | -0.06 -2.84 1.44 | -0.02 0.00 0.01 | 0.00 0.00 | -1.41 -1.41", "O9 | 1.97 -0.36 2.22 | -0.02 -0.10 -0.01 | 0.69 0.00 | -0.91 -1.36", "O10 | -1.95 2.08 -2.28 | 0.00 0.00 -0.03 | 0.00 0.00 | -1.34 -1.35", "O11 | 0.07 2.56 1.58 | 0.03 -0.01 -0.02 | 0.00 0.00 | -1.41 -1.41", "O12 | 0.56 2.62 -1.30 | 0.01 0.01 -0.02 | 0.00 0.00 | -1.41 -1.41", "Hf1 | 3.64 -1.69 2.42 | -0.10 0.07 -0.01 | 0.01 0.00 | 2.74 2.74", "Hf2 | 0.58 1.07 2.94 | 0.05 -0.11 -0.07 | 0.00 0.00 | 2.75 2.75", "O13 | 2.33 -3.07 3.12 | 0.01 -0.05 0.00 | 0.01 0.00 | -1.36 -1.37", "O14 | -0.49 2.53 4.11 | 0.01 -0.01 -0.02 | 0.00 0.00 | -1.41 -1.41", "O15 | 5.18 -2.77 1.44 | -0.01 0.01 -0.01 | 0.00 0.00 | -1.40 -1.42", "O16 | 2.38 2.05 3.14 | 0.00 0.03 0.01 | 0.03 0.00 | -1.35 -1.37", "O17 | 4.68 -2.68 4.03 | -0.01 0.01 0.01 | 0.00 0.00 | -1.41 -1.42"]}, "curves_in_HSE06": {"columns": "x | Q in u½Å | the cell's energy in eV above its own minimum, of Lu_Hf–Sr_Hf(-2) | of Lu_Hf–Sr_Hf(-3). Brackets mark a point that the curve leaves out, as one charge's electrons are changing their state there or before it, and a dash one that wasn't obtained.", "points": ["-1.66 | -5.70 | 2.604 | 7.280", "-1.23 | -4.21 | 1.404 | 5.207", "-0.81 | -2.78 | 0.605 | 3.509", "-0.40 | -1.38 | 0.148 | 2.151", "0.00 | 0.00 | 0.000 | 1.116", "0.25 | 0.86 | 0.054 | 0.637", "0.50 | 1.71 | 0.210 | 0.288", "0.75 | 2.57 | 0.437 | 0.073", "1.00 | 3.43 | (0.589) | 0.000", "1.35 | 4.62 | (0.761) | 0.147", "1.70 | 5.82 | (1.213) | 0.610", "2.05 | 7.01 | (1.997) | 1.412", "2.40 | 8.23 | (3.177) | 2.614"]}, "host_crystal": {"primitive_cell_Å": ["5.1136 0.0000 -0.0068", "0.0000 5.1816 0.0000", "-0.8647 0.0000 5.2237"], "supercell_matrix": [[-1, 2, -1], [1, 2, 1], [2, -1, -1]], "nearest_image_Å": 12.4, "means_over_directions_in_r²SCAN": {"optical_permittivity": 4.55, "static_permittivity": 17.6, "mean_longitudinal_optical_phonon_meV": 83}, "masses_of_one_band_and_valley_in_HSE06": {"electron": {"density_of_states": 1.6, "harmonic_mean": 1.3}, "hole": {"density_of_states": 3.1, "harmonic_mean": 2.7}}}, "notes_on_the_results": {"notes_with_values_in_HSE06_unless_they_name_another_method": ["This Lu_Hf–Sr_Hf(-2) lies 0.34 eV above the lowest that was found at that charge, and so is metastable. The level between the two charges' lowest states is at 1.48 eV from the valence band's edge.", "Lu_Hf–Sr_Hf(-2) is never the lowest charge (a negative U), by at least 0.22 eV: -1 and -3 are equal at 1.70 eV from the valence band's edge.", "In the search for starts this pair at -3 lay above its separated parts at every Fermi level, so there it isn't bound, and would last only while they can't move."]}, "run_times": ["HSE06 relaxation and search for lower electronic states in our DFT code, 4 runs (144 atoms): 29 to 69 s each on one H100.", "HSE06 in our DFT code: both charges' relaxations, the points of both curves, and the searches for lower electronic states (144 atoms): 262 s on one H100.", "HSE06 relaxation of the perfect supercell, and band edges in the primitive cell, in our DFT code (144 atoms): 19 s on one H200.", "HSE06 electron–phonon couplings with the band edges in our DFT code (144 atoms): 171 s on one H100.", "DD-r²SCAN in our DFT code: both charges' relaxations, the points of both curves, and the searches for lower electronic states (144 atoms): 339 s on one H100.", "DD-r²SCAN relaxation of the perfect supercell, and band edges in the primitive cell, in our DFT code (144 atoms): 17 s on one H200.", "HISS in our DFT code: both charges' relaxations, the points of both curves, and the searches for lower electronic states (144 atoms): 341 s on one H100.", "HISS relaxation of the perfect supercell, and band edges in the primitive cell, in our DFT code (144 atoms): 49 s on one H200.", "r²SCAN in our DFT code: both charges' relaxations, the points of both curves, and the searches for lower electronic states (144 atoms): 1,329 s on 32 vCPUs (AMD EPYC 9755).", "r²SCAN relaxation of the perfect supercell, and band edges in the primitive cell, in our DFT code (144 atoms): 20 s on 32 vCPUs (AMD EPYC)."]}